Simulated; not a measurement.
{"formula": "Ag2MgP2S6", "space_group": "C2/c", "property": "phonon spectrum", "method": {"name": "harmonic phonons by finite displacements in r²SCAN+rVV10", "program": "The DFT code for the forces and phonopy 4.13 for the interpolation, with our own scripts for the force constants and sums", "known_error": "In our tests of r²SCAN on insulators without moments, the highest optical frequency at Γ, without any longitudinal shift, was typically 1.3% from the measured one (91 crystals) and the entropy at 298 K 1.2% (62), with nine in ten within about 6 and 4%, but one soft polar mode was 30% too low."}, "notes": ["The force constants are from frozen waves at 6 distinct wavevectors, on a superlattice that is at least 12 Å across.", "The LO–TO splitting is from Born charges and ε∞ found by perturbation theory with r²SCAN.", "The optical frequencies at Γ are without the shift of the longitudinal modes.", "The sums over the modes are given whether or not the crystal survives to each temperature, and leave out anharmonicity and thermal expansion.", "An instability between the calculated wavevectors could be missed, as could a weak one to a uniform strain.", "The Debye temperature is that of a Debye spectrum with the same mean frequency, and can lie far from the usual one, which rests on the sound waves.", "The dispersion's lines are in the reciprocal axes of the conventional cell, and run from Γ up to the wave that doubles the primitive cell. A point with * is interpolated, which is least sure for the lowest branches, and can make a real mode imaginary. At ζ = 0 the longitudinal modes have their shift for that direction.", "Wavevectors q are in the reciprocal axes of the conventional cell. After ≡ comes the shortest equivalent one.", "The remaining notes are on the crystal's structure and ground state.", "r²SCAN+rVV10 puts Cu's and Ag's filled d levels too high, so such a compound's gap is typically 0.6 to 1.1 eV too narrow, and can close."], "caution": "Some of these results are doubtful; see the notes after them.", "values": {"has_imaginary_modes": false, "highest_frequency_cm-1": 586, "optical_frequencies_at_gamma_cm-1": [23, 25, 25, 26, 53, 53, 54, 55, 58, 59, 85, 110, 110, 111, 113, 147, 147, 149, 150, 167, 168, 169, 173, 174, 179, 199, 200, 201, 202, 202, 211, 221, 226, 237, 240, 240, 243, 245, 247, 293, 295, 296, 297, 306, 308, 310, 312, 350, 361, 367, 367, 444, 455, 546, 546, 550, 550, 551, 553, 557, 557, 559, 560], "highest_longitudinal_frequency_at_gamma_cm-1": 585, "frequencies_at_zone_boundary_cm-1": {"q = (0, 0, 1/2)": [16, 16, 19, 19, 24, 24, 53, 53, 54, 54, 58, 58, 62, 62, 111, 111, 111, 111, 148, 148, 149, 149, 167, 167, 172, 172, 176, 176, 200, 200, 202, 202, 206, 206, 224, 224, 239, 239, 242, 242, 245, 245, 294, 294, 296, 296, 308, 308, 311, 311, 361, 361, 367, 367, 455, 455, 546, 546, 550, 550, 553, 553, 558, 558, 559, 559], "q = (1/2, 1/2, 0)": [19, 23, 57, 58, 59, 61, 61, 62, 65, 66, 67, 67, 77, 83, 106, 108, 128, 130, 150, 150, 155, 157, 160, 161, 174, 179, 193, 198, 211, 214, 217, 218, 220, 221, 222, 223, 237, 238, 240, 240, 260, 262, 281, 283, 287, 287, 297, 299, 305, 306, 326, 327, 365, 366, 439, 440, 547, 548, 556, 558, 565, 565, 567, 569, 583, 583], "q = (1, 0, 0) ≡ (0, 1, 0)": [19, 23, 57, 58, 58, 59, 61, 64, 64, 65, 67, 67, 75, 89, 106, 113, 128, 130, 146, 152, 156, 156, 156, 160, 180, 182, 192, 197, 208, 211, 214, 214, 218, 222, 224, 225, 230, 230, 249, 251, 264, 268, 280, 283, 290, 291, 294, 297, 301, 301, 324, 327, 365, 367, 438, 440, 547, 548, 554, 565, 566, 567, 568, 571, 572, 583], "q = (1/2, 1/2, 1/2)": [21, 22, 57, 57, 58, 60, 62, 63, 65, 66, 66, 68, 75, 85, 104, 111, 129, 130, 149, 154, 155, 157, 158, 163, 173, 180, 194, 197, 212, 212, 216, 219, 219, 220, 223, 224, 237, 238, 238, 241, 260, 263, 280, 283, 287, 288, 298, 298, 304, 306, 326, 326, 364, 366, 439, 440, 547, 548, 554, 560, 562, 565, 569, 571, 578, 586], "q = (1, 0, 1/2) ≡ (0, 1, 1/2)": [22, 22, 57, 57, 60, 60, 62, 62, 65, 65, 67, 67, 81, 81, 109, 109, 129, 129, 150, 150, 155, 155, 158, 158, 182, 182, 194, 194, 208, 208, 213, 213, 223, 223, 223, 223, 230, 230, 250, 250, 266, 266, 282, 282, 291, 291, 296, 296, 301, 301, 326, 326, 366, 366, 439, 439, 548, 548, 558, 558, 566, 566, 570, 570, 579, 579]}, "dispersion_cm-1": {"(ζ, 0, 0)": {"ζ = 0": [0, 0, 0, 23, 25, 25, 26, 53, 53, 54, 55, 58, 59, 85, 110, 110, 111, 113, 147, 148, 149, 150, 167, 168, 169, 174, 174, 179, 199, 200, 202, 203, 205, 211, 226, 231, 237, 240, 243, 245, 247, 248, 295, 295, 297, 299, 306, 310, 310, 312, 350, 361, 367, 367, 444, 455, 546, 546, 550, 550, 551, 553, 557, 559, 560, 584], "ζ = 1/2*": [19, 23, 56, 57, 58, 58, 62, 63, 65, 65, 66, 68, 73, 84, 111, 113, 124, 126, 145, 148, 154, 157, 162, 163, 171, 176, 194, 199, 211, 211, 214, 214, 220, 220, 225, 225, 238, 240, 248, 248, 254, 258, 281, 283, 289, 290, 297, 298, 304, 307, 325, 327, 363, 367, 438, 441, 547, 548, 554, 560, 565, 565, 567, 571, 581, 583], "ζ = 1": [19, 23, 57, 58, 58, 59, 61, 64, 64, 65, 67, 67, 75, 89, 106, 113, 128, 130, 146, 152, 156, 156, 156, 160, 180, 182, 192, 197, 208, 211, 214, 214, 218, 222, 224, 225, 230, 230, 249, 251, 264, 268, 280, 283, 290, 291, 294, 297, 301, 301, 324, 327, 365, 367, 438, 440, 547, 548, 554, 565, 566, 567, 568, 571, 572, 583]}, "(0, ζ, 0)": {"ζ = 0": [0, 0, 0, 23, 25, 25, 26, 53, 53, 54, 55, 58, 59, 85, 110, 110, 111, 113, 147, 149, 149, 150, 167, 168, 169, 173, 174, 179, 199, 200, 201, 202, 205, 211, 221, 226, 237, 239, 240, 243, 247, 259, 293, 295, 295, 301, 306, 308, 312, 317, 350, 361, 367, 367, 444, 455, 546, 550, 550, 550, 551, 557, 557, 557, 560, 580], "ζ = 1/2*": [16, 22, 39, 45, 49, 56, 57, 59, 60, 64, 66, 68, 69, 85, 114, 116, 122, 124, 138, 141, 152, 153, 155, 157, 169, 171, 195, 195, 198, 203, 209, 209, 214, 214, 224, 227, 231, 235, 243, 245, 254, 263, 290, 290, 292, 296, 299, 302, 308, 312, 339, 345, 366, 367, 441, 445, 547, 549, 552, 559, 560, 562, 562, 565, 566, 581], "ζ = 1": [19, 23, 57, 58, 58, 59, 61, 64, 64, 65, 67, 67, 75, 89, 106, 113, 128, 130, 146, 152, 156, 156, 156, 160, 180, 182, 192, 197, 208, 211, 214, 214, 218, 222, 224, 225, 230, 230, 249, 251, 264, 268, 280, 283, 290, 291, 294, 297, 301, 301, 324, 327, 365, 367, 438, 440, 547, 548, 554, 565, 566, 567, 568, 571, 572, 583]}, "(0, 0, ζ)": {"ζ = 0": [0, 0, 0, 23, 25, 26, 39, 53, 53, 54, 55, 58, 59, 85, 110, 110, 111, 113, 147, 147, 149, 150, 167, 168, 169, 173, 174, 179, 199, 200, 201, 202, 203, 211, 221, 226, 237, 240, 240, 243, 245, 247, 293, 295, 295, 297, 306, 308, 310, 312, 361, 361, 367, 367, 454, 455, 546, 546, 550, 550, 551, 553, 557, 557, 559, 560], "ζ = 1/4*": [9, 9, 19, 23, 24, 24, 44, 53, 53, 54, 55, 58, 59, 78, 110, 111, 111, 112, 147, 148, 149, 150, 167, 167, 171, 173, 174, 178, 199, 201, 201, 202, 203, 209, 222, 225, 238, 240, 240, 243, 245, 246, 294, 295, 295, 297, 307, 308, 311, 312, 361, 361, 367, 367, 454, 455, 546, 546, 550, 550, 552, 553, 557, 558, 559, 560], "ζ = 1/2": [16, 16, 19, 19, 24, 24, 53, 53, 54, 54, 58, 58, 62, 62, 111, 111, 111, 111, 148, 148, 149, 149, 167, 167, 172, 172, 176, 176, 200, 200, 202, 202, 206, 206, 224, 224, 239, 239, 242, 242, 245, 245, 294, 294, 296, 296, 308, 308, 311, 311, 361, 361, 367, 367, 455, 455, 546, 546, 550, 550, 553, 553, 558, 558, 559, 559]}}, "density_of_states": {"bin_width_cm-1": 40, "percent_of_modes": [4, 16, 5, 10, 8, 15, 6, 12, 3, 3, 1, 2, 0, 7, 9]}, "mean_frequency_cm-1": 248, "mean_frequency_by_element_cm-1": {"Ag": 78, "Mg": 221, "P": 405, "S": 257}, "debye_temperature_of_the_mean_frequency_K": 476, "widest_gap_cm-1": 91, "branch_groups": [{"branches": 42, "range_cm-1": [0, 268], "kinetic_energy_percent": {"S": 52, "Ag": 28, "Mg": 11}}, {"branches": 12, "range_cm-1": [279, 368], "kinetic_energy_percent": {"S": 77, "Mg": 12}}, {"branches": 2, "range_cm-1": [438, 455], "kinetic_energy_percent": {"S": 74, "P": 26}}, {"branches": 10, "range_cm-1": [546, 586], "kinetic_energy_percent": {"P": 65, "S": 34}}], "zero_point_energy_meV_per_atom": 46.1, "vibrational_free_energy_meV_per_atom": {"50 K": 45, "100 K": 42, "200 K": 25, "298 K": -1, "600 K": -120, "1000 K": -335}, "vibrational_entropy_J_per_K_mol_atoms": {"50 K": 4.3, "100 K": 10.4, "200 K": 21.2, "298 K": 29.2, "600 K": 45.3, "1000 K": 57.7}, "isochoric_heat_capacity_J_per_K_mol_atoms": {"50 K": 6.0, "100 K": 12.1, "200 K": 18.7, "298 K": 21.5, "600 K": 23.9, "1000 K": 24.6}, "isochoric_specific_heat_at_298_K_J_per_g_K": 0.478, "mean_on_site_force_constant_N_per_m": {"Ag": 62, "Mg": 79, "P": 363, "S": 158}, "rms_displacement_along_one_axis_at_298_K_Å": {"Ag": 0.199, "Mg": 0.118, "P": 0.096, "S": 0.111}, "rms_displacement_along_one_axis_at_0_K_Å": {"Ag": 0.056, "Mg": 0.062, "P": 0.047, "S": 0.054}, "rms_displacement_by_axis_at_298_K_Å": {"Ag": {"a": 0.124, "b": 0.125, "c": 0.294}, "Mg": {"a": 0.113, "b": 0.108, "c": 0.13}, "P": {"a": 0.087, "b": 0.088, "c": 0.112}, "S": {"a": 0.101, "b": 0.101, "c": 0.128}}}, "structure": {"cell": {"a": 6.327, "b": 10.947, "c": 13.342, "beta": 98.81}, "sites": [["Ag", "8f", 0.0412, 0.0821, 0.3651], ["Mg", "4e", 0, 0.4176, 0.25], ["P", "8f", 0.0302, 0.2507, 0.835], ["S", "8f", 0.0648, 0.4168, 0.6198], ["S", "8f", 0.1483, 0.1125, 0.618], ["S", "8f", 0.1508, 0.2768, 0.1226]], "relaxed_in": "r²SCAN+rVV10", "starting_structure": "a calculated one from the Alexandria database"}, "ground_state": {"method": "r²SCAN+rVV10", "program": "dft", "energy_above_hull_meV_per_atom": 0, "magnetic_order": "none"}, "notes_on_the_results": {"notes": ["The zone's boundary is listed only where a wave doubles the cell. The softest mode there has 47% of its kinetic energy on Ag, 37% on S and 12% on P.", "The displacements are rough, since they rest on long waves that slide layers, chains or molecules past one another."]}, "run_times": {"this_property": ["r²SCAN+rVV10 single point, 152 runs: from 11 s (22 atoms, 64 k-points) to 70 s (44 atoms, 32 k-points) on 16 vCPUs (AMD EPYC), summing to 93 min.", "r²SCAN DFPT permittivity and Born charges with their ground state (22 atoms, 32 k-points, further k-points of its own for the field's response): 35 s on 16 vCPUs (AMD EPYC).", "phonopy, phonon spectrum and thermal properties from given force constants (22 atoms): 6 s on 4 vCPUs (AMD EPYC).", "phonopy, phonon density of states from given force constants (22 atoms): 3 s on 4 vCPUs (AMD EPYC).", "phonopy, phonon dispersion from given force constants (22 atoms): 2 s on 4 vCPUs (AMD EPYC).", "Together these used 25 vCPU-hours."]}}